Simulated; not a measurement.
{"formula": "La2MnVO6", "space_group": "P2_1/c", "property": "lattice thermal conductivity", "of": {"temperature_K": 300}, "method": {"name": "the phonons' Boltzmann equation with three-phonon, four-phonon and isotope scattering but none by spins, and wave-like tunnelling between branches, on forces from r²SCAN+U", "program": "The DFT code, phono3py 4.13 and FourPhonon 1.3, with our own scripts for the force constants", "known_error": "Our test against measurement left out runs that failed such a check."}, "notes": ["The crystal is taken as perfectly ordered, and any mixing of its elements on one kind of site, as in a solid solution, would usually lower the conductivity, and greatly if their masses differ widely.", "The forces are those of the ferromagnetic state that was calculated, at 0 K. Heat that the spins carry is left out, and so is their scattering of phonons. That scattering would lower the lattice's part, above all where the spins are disordered. In our test at 300 K, MnF₂, MnO and MnTe, and NiO and Fe₂O₃ with a U, came out at 0.7 to 1.4 times their measured conductivities, but Cr₂O₃ at 3.4 times.", "Wavevectors q are in the reciprocal axes of the conventional cell.", "The remaining notes are on the crystal's structure and ground state.", "In our tests on oxides, the gap in r²SCAN with a U missed measured ones by 0.5 eV on average, and was about as often too wide as too narrow.", "r²SCAN+U can choose the wrong magnetic order, or give one to a crystal that really has none."], "caution": "Some of these results are doubtful; see the notes after them.", "structure": {"cell": {"a": 5.587, "b": 5.614, "c": 9.729, "beta": 125.02}, "sites": [["La", "4e", 0.256, 0.0417, 0.7486], ["Mn", "2a", 0, 0, 0], ["V", "2d", 0.5, 0, 0.5], ["O", "4e", 0.1749, 0.0206, 0.2599], ["O", "4e", 0.2614, 0.6968, 0.0437], ["O", "4e", 0.3537, 0.2246, 0.0467]], "relaxed_in": "r²SCAN+U (U = 1.7 eV on Mn and 1 eV on V)", "starting_structure": "a calculated one from the Materials Project"}, "values": {"conductivity_W_per_m_K": null}, "ground_state": {"method": "r²SCAN+U", "program": "dft", "energy_above_hull_meV_per_atom": 0, "magnetic_order": "ferromagnetic", "kind_of_order_is_decided_in_this_method": false}, "notes_on_the_results": {"notes": ["The conductivity isn't settled, since the fitted force constants miss the cubic forces by 34.0%, where the limit is 25%. That is a failure of the fit, which in a magnet or a metal can come of the electrons changing their state as the atoms move.", "The solution itself came to 2.80 W/(m K), as a mean over directions. That and the figures below may be far off, and count as no values. The force constants were fitted to the forces in 70 randomly displaced supercells, with Born charges found by perturbation theory with PBEsol+U, on the crystal as relaxed in that, with a U of 3.9 eV on Mn and 2.4 eV on V.", "By direction, the solution came to 2.85 W/(m K) along a, 2.62 along b and 2.92 along c.", "The heat capacity is 2.75 MJ/(m³ K). In displacements as large as classical thermal motion's, the cubic forces are 16% of the harmonic ones. The strongest bonds set that figure, which says little of a loosely held atom. Over all the modes, most of which carry little heat, the phonons' widths are on average 4.0% of their frequencies. Four-phonon collisions make 3% of the scattering of those that carry the heat.", "Half of the heat is carried by phonons below 56 cm⁻¹, and nine tenths below 229, in a spectrum that reaches 629. Half is carried by free paths of over 21 nm, in modes that hold 0.51% of the heat capacity. Half is carried by phonons that are faster than 2.9 km/s, and half by those that live longer than 6.6 ps. These medians follow whichever modes still carry the heat, so more scattering can raise them.", "By frequency, in steps of 50 cm⁻¹ from zero, the shares of the heat are 45, 31, 5, 5, 4, 1, 1 and 1%, with 5% above 400. By branch, counted from the lowest at each wavevector, the first 6 carry 14, 30, 26, 2, 3 and 1%, and the other 54 together 24%.", "These are the 8 modes with the largest shares of the heat on this mesh of 405 wavevectors, each with its number of equivalent wavevectors, its frequency, speed and lifetime, and their joint share: branch 3 at q = (1/9, 0, −1/5), ×2, 48 cm⁻¹, 6.1 km/s, 16 ps, 4.1%; branch 3 at q = (1/9, 0, 0), ×2, 49 cm⁻¹, 5.8 km/s, 16 ps, 4.0%; branch 3 at q = (0, 1/9, 1/5), ×4, 63 cm⁻¹, 5.3 km/s, 11 ps, 3.4%; branch 3 at q = (0, 1/9, 0), ×2, 35 cm⁻¹, 5.0 km/s, 22 ps, 3.4%; branch 2 at q = (0, 1/9, 0), ×2, 23 cm⁻¹, 3.4 km/s, 46 ps, 3.4%; branch 2 at q = (0, 0, 1/5), ×2, 31 cm⁻¹, 3.5 km/s, 30 ps, 2.7%; branch 3 at q = (0, 0, 1/5), ×2, 48 cm⁻¹, 5.5 km/s, 11 ps, 2.4%; branch 3 at q = (1/9, 1/9, 0), ×4, 60 cm⁻¹, 5.4 km/s, 6.5 ps, 2.2%. The modes nearest Γ also stand for the longer waves that the mesh misses, so their shares, and those of the lowest frequencies, depend on the mesh.", "It would be 3% higher without four-phonon scattering, the same with one isotope of each element, and the same by relaxation times, which treat every collision as resisting the flow. Tunnelling between modes gives 22% of it, or 0.61 W/(m K), which is left out of the shares of the heat above. Our own correction for the longest sound waves, which phono3py's mesh samples poorly, gives 13% of the conductivity. In grains of 100 nm, whose walls scatter every phonon, it is 2.25 W/(m K), or 80% as much. Of the heat in those grains, tunnelling aside, half is carried below 63 cm⁻¹ and nine tenths below 295, and the lowest three branches carry 61%. With the bulk crystal's tunnelling, the conductivity within such a grain is 2.25 W/(m K) along a, 2.13 along b and 2.38 along c. Tunnelling isn't calculated again for the mean values without four-phonon scattering, with one isotope of each element and in grains, but is held at 0.61 W/(m K).", "By the fitted force constants, the lowest optical mode at Γ is 84 cm⁻¹, with 90% of its kinetic energy on La; and the lowest mode of the waves that double the cell, at q = (1/2, 1/2, 1/2), is 61 cm⁻¹, with 85% of its kinetic energy on La.", "At 300 K its phonons are strongly damped. Heat then also shifts their frequencies, which is left out, and can change the value by a third or more.", "A separate calculation of its harmonic spectrum, by frozen waves, found no imaginary mode at its own wavevectors.", "The remaining notes are on the crystal's structure and ground state.", "The magnetic order is undecided, since the lowest states are too close to rank with confidence.", "The gap depends on the order: in r²SCAN+U and on the same k-points, another state, with opposed spins and no net moment, has a gap that is 0.09 eV wider."]}, "run_times": {"this_property": ["Drawing of randomly displaced supercells: 2 s on 4 vCPUs (Intel Xeon).", "r²SCAN+U single point, 74 runs (spin-polarised): from 48 s (60 atoms, 2×2×2 k-mesh) to 9.3 min (100 atoms, 6 k-points) on 16 vCPUs (AMD EPYC), summing to 3.2 h.", "PBEsol+U single point, 4 runs (20 atoms, spin-polarised): from 31 s (24 k-points, light settings) to 63 s (36 k-points) on 4 vCPUs (Intel Xeon), summing to 3.0 min.", "PBEsol+U single point, 2 runs (20 atoms, spin-polarised): 18 s (150 k-points) and 24 s (192 k-points) on 16 vCPUs (AMD EPYC).", "PBEsol+U search for the lowest filling of the orbitals, 2 runs (20 atoms, 12 k-points, spin-polarised, light settings): 32 s to 11 min each on 4 vCPUs (Intel Xeon).", "PBEsol+U relaxation (20 atoms, 72 k-points, spin-polarised, 7 steps): 28 s on 16 vCPUs (AMD EPYC).", "PBEsol+U single point with band energies, 2 runs (20 atoms, 150 k-points, spin-polarised): 17 s (bands at 38 k-points) and 35 s (bands at 165 k-points) on 16 vCPUs (AMD EPYC).", "PBEsol+U DFPT permittivity and Born charges with their ground state (20 atoms, 96 k-points, 384-point k-mesh for the field's response in a reduced basis, spin-polarised): 8.1 min on 16 vCPUs (AMD EPYC).", "phono3py and FourPhonon, phonon Boltzmann transport with three-phonon scattering and randomly sampled four-phonon processes, after a fit of force constants to given forces (20 atoms, 405 three-phonon q-points): 5.1 min on 16 vCPUs (AMD EPYC).", "Together these used 56 vCPU-hours."]}}